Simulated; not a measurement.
{"formula": "C14H12BrF3O2", "space_group": "P2_1", "property": "relaxed structure and formation energy", "method": {"name": "r²SCAN+rVV10", "program": "dft", "known_error": "On molecular and organic crystals with hydrogen in our tests, none with a Hubbard U, it put 14 formation energies 0.1 eV per atom below their measured enthalpies, and made volumes 5% too small, on average. Its competing phases and elements may have used any of our builds. Put on one zero, their energies agreed within 0.13 meV per atom in nine of ten, but about one magnetic run in fifty ended in another state."}, "notes": ["The hull is built from a list of measured and predicted phases of these elements, in the same method. Most of those were relaxed by a learned potential and then loosely by DFT, which in a few left the potential's cell as it was.", "The formation energy leaves out zero-point energy, which matters with so much hydrogen.", "The cohesive energy is relative to free atoms, and not to free molecules.", "An organic compound can lie far above the hull and still keep, since its bonds change only over high barriers.", "The groups are judged by their atoms' distances, and leave out bonds to metals.", "A label such as C1 counts that element's sites, in the structure's order.", "The formation energy is relative to graphite, H₂ molecules, O₂ molecules, solid Br₂ and F₂ molecules.", "Our list of phases has no other structure of this formula, so none was compared.", "In a crystal of molecules, the gap in r²SCAN+rVV10 was typically 35 to 45% narrower than by G₀W₀ in our tests."], "values": {"formation_energy_eV_per_atom": -0.358, "energy_above_hull_meV_per_atom": 236, "cohesive_energy_eV_per_atom": 4.91, "band_gap_eV": 4.17, "gap_is_direct": false, "least_direct_gap_eV": 4.19, "density_g_per_cm3": 1.75, "volume_Å3_per_atom": 10.38, "magnetic_order": "none", "covalent_groups_of_non_metals_per_formula_unit": {"C14H12BrF3O2": 1}, "dimensions_of_bonding": 0, "is_polar": true, "nearest_neighbours_Å": {"C–H": 1.08, "C–O": 1.2, "C–C": 1.34, "C–F": 1.34, "C–Br": 1.9}, "neighbours": {"C1, C3, C4 and C7": "1 H at 1.08 to 1.09 Å and 2 C at 1.39 to 1.40 Å (C–C–C 119 to 121°)", "C2": "2 C at 1.39 Å (121° apart) and 1 Br at 1.90 Å", "C5 and C9": "3 C at 1.34 to 1.52 Å", "C6 and C12": "3 H at 1.08 to 1.09 Å and 1 C at 1.49 to 1.51 Å", "C8 and C14": "1 H at 1.09 to 1.10 Å and 3 C at 1.50 to 1.55 Å", "C10": "2 O at 1.20 and 1.37 Å and 1 C at 1.50 Å", "C11": "3 F (1 at 1.34 and 2 at 1.35 Å) and 1 C at 1.50 Å", "C13": "2 C at 1.34 and 1.50 Å and 1 O at 1.39 Å", "H1, H2, H3, H4, H5, H6, H7, H8, H9, H10, H11 and H12": "1 C at 1.08 to 1.10 Å", "O1": "1 C at 1.20 Å", "O2": "2 C at 1.37 and 1.39 Å (120° apart)", "Br": "1 C at 1.90 Å", "F1, F2 and F3": "1 C at 1.34 to 1.35 Å"}, "lowest_mixture_of_other_formulas": [{"formula": "C", "share_of_atoms": 0.406}, {"formula": "(H3O)(HF)3F", "space_group": "P-1", "share_of_atoms": 0.172, "formation_energy_eV_per_atom": -1.541, "structure_is_from": "the Materials Project"}, {"formula": "CH4", "space_group": "I-43m", "share_of_atoms": 0.156, "formation_energy_eV_per_atom": -0.258, "structure_is_from": "the Materials Project"}, {"formula": "(H3O)Br", "space_group": "R3m", "share_of_atoms": 0.156, "formation_energy_eV_per_atom": -0.827, "structure_is_from": "the Materials Project"}, {"formula": "(H3O)(HF)F", "space_group": "P2_1/c", "share_of_atoms": 0.109, "formation_energy_eV_per_atom": -1.46, "structure_is_from": "the Materials Project"}], "energy_above_that_mixture_meV_per_atom": 236}, "structure": {"cell": {"a": 7.831, "b": 9.422, "c": 9.585, "beta": 110.11}, "sites": [["C", "2a", 0.0102, 0, 0.1579], ["C", "2a", 0.0288, 0.5929, 0.7447], ["C", "2a", 0.0833, 0.372, 0.8752], ["C", "2a", 0.1581, 0.5602, 0.6808], ["C", "2a", 0.2154, 0.3364, 0.8137], ["C", "2a", 0.2312, 0.0396, 0.6296], ["C", "2a", 0.2513, 0.4322, 0.7161], ["C", "2a", 0.3182, 0.1975, 0.8567], ["C", "2a", 0.3701, 0.1343, 0.7321], ["C", "2a", 0.3734, 0.8, 0.0437], ["C", "2a", 0.3768, 0.6294, 0.3812], ["C", "2a", 0.4604, 0.2613, 0.1344], ["C", "2a", 0.4668, 0.6699, 0.2723], ["C", "2a", 0.492, 0.2101, 0.9955], ["H", "2a", 0.0507, 0.2987, 0.9498], ["H", "2a", 0.1134, 0.0236, 0.1098], ["H", "2a", 0.1011, 0.0957, 0.5939], ["H", "2a", 0.2601, 0.0056, 0.532], ["H", "2a", 0.1852, 0.633, 0.6036], ["H", "2a", 0.2296, 0.1216, 0.8846], ["H", "2a", 0.2125, 0.9469, 0.6915], ["H", "2a", 0.3505, 0.407, 0.6642], ["H", "2a", 0.3729, 0.1867, 0.1652], ["H", "2a", 0.3953, 0.3654, 0.118], ["H", "2a", 0.4118, 0.7691, 0.7732], ["H", "2a", 0.4491, 0.6027, 0.9852], ["O", "2a", 0.2834, 0.8952, 0.9713], ["O", "2a", 0.3533, 0.7689, 0.1764], ["Br", "2a", 0.1013, 0.2664, 0.3072], ["F", "2a", 0.2018, 0.5915, 0.3108], ["F", "2a", 0.3722, 0.7401, 0.47], ["F", "2a", 0.4579, 0.5214, 0.4698]], "relaxed_in": "r²SCAN+rVV10", "before_relaxation": {"source": "a measured one from the Crystallography Open Database", "space_group": "P2_1", "cell": {"a": 8.16, "b": 9.54, "c": 9.684, "beta": 109.04}, "sites": [["C", "2a", 0.0064, 0, 0.1609], ["C", "2a", 0.0352, 0.5973, 0.7495], ["C", "2a", 0.0817, 0.3749, 0.8685], ["C", "2a", 0.1672, 0.5715, 0.6927], ["C", "2a", 0.2164, 0.3456, 0.8115], ["C", "2a", 0.2317, 0.0511, 0.6277], ["C", "2a", 0.2523, 0.4438, 0.7206], ["C", "2a", 0.3159, 0.209, 0.8527], ["C", "2a", 0.3642, 0.1457, 0.7272], ["C", "2a", 0.3888, 0.8106, 0.0565], ["C", "2a", 0.395, 0.6331, 0.3847], ["C", "2a", 0.4526, 0.2792, 0.1226], ["C", "2a", 0.4786, 0.6774, 0.2793], ["C", "2a", 0.4805, 0.2232, 0.9863], ["H", "2a", 0.0514, 0.3072, 0.928], ["H", "2a", 0.0952, 0.0196, 0.1202], ["H", "2a", 0.13, 0.046, 0.6603], ["H", "2a", 0.1971, 0.0881, 0.5279], ["H", "2a", 0.199, 0.6404, 0.6354], ["H", "2a", 0.238, 0.1406, 0.879], ["H", "2a", 0.281, 0.9572, 0.6298], ["H", "2a", 0.3375, 0.4233, 0.6762], ["H", "2a", 0.3565, 0.2288, 0.1399], ["H", "2a", 0.4249, 0.3793, 0.1103], ["H", "2a", 0.4416, 0.7659, 0.7938], ["H", "2a", 0.469, 0.6271, 0.9901], ["O", "2a", 0.3032, 0.9054, 0.9898], ["O", "2a", 0.3679, 0.7751, 0.1861], ["Br", "2a", 0.0841, 0.2715, 0.2907], ["F", "2a", 0.2328, 0.5899, 0.3195], ["F", "2a", 0.385, 0.7301, 0.4753], ["F", "2a", 0.4674, 0.5234, 0.4674]]}}, "measured": ["The calculation began from the structure of COD 4511644 (Davies et al., ACS Catalysis, 2014, doi:10.1021/cs500667g)."], "notes_on_the_results": {"notes": ["DFT reaches this structure both by itself and after a learned potential has taken the relaxation's first steps. No distortion of lower symmetry was looked for, except any that an order of spins or orbitals brings, so the crystal may be unstable against one.", "Its volume ends 7% smaller than in the measured structure from which it began. The calculation leaves out thermal and zero-point expansion.", "The strongest bonds, judged by their lengths, form separate C₁₄H₁₂O₂BrF₃ groups, and the shortest contact between those is H–H at 2.24 Å. Between atoms other than H it is F–F at 2.93 Å.", "No moments survive from a start with parallel spins.", "The band gap is indirect, from the zone-boundary point k = (0.5, 0, 0) to the zone-boundary point k = (0, 0, 0.5). The least direct gap lies at the zone-boundary point k = (0, 0, 0.5). Here k is in the reciprocal axes of the conventional cell."]}, "run_times": {"relaxation_and_ground_state": ["The learned potential PET-MAD, first guess at the structure, which DFT may not use (64 atoms): 58 s on 4 vCPUs (AMD EPYC).", "r²SCAN+rVV10 single point, 2 runs (64 atoms, 16 k-points, spin-polarised): 52 to 55 s each on 16 vCPUs (Intel Xeon).", "r²SCAN+rVV10 relaxation, 4 runs (64 atoms): from 36 s (16 k-points, 2 steps) to 83 s (16 k-points, 17 steps) on 16 vCPUs (Intel Xeon), summing to 3.6 min.", "r²SCAN+rVV10 single point with band energies, 3 runs (64 atoms, 16 k-points): from 20 s (bands at 32 k-points) to 44 s (bands at 51 k-points) on 16 vCPUs, summing to 93 s.", "Together these used 1.9 vCPU-hours."]}}